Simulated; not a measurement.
{"formula": "C32H28N2O6S2", "space_group": "P-1", "property": "band gap", "method": {"name": "HSE06, without phonons or spin–orbit coupling, but for the values that name the coupling", "program": "dft", "known_error": ""}, "notes": ["Coordinates of k are in the reciprocal axes of the conventional cell."], "values": {"band_gap_eV": 3.1, "gap_type": "indirect, but nearly direct", "valence_top_at": "zone-boundary point k = (0.5, −0.5, 0.5)", "conduction_bottom_at": "zone-boundary point k = (0.5, 0, −0.5)", "least_direct_gap_eV": 3.12, "least_direct_gap_at": "zone-boundary point k = (0.5, −0.5, 0.5)", "band_gap_with_spin_orbit_eV": 3.1}, "structure": {"cell": {"a": 7.994, "b": 8.868, "c": 10.65, "alpha": 109.6, "beta": 100.31, "gamma": 103.8}, "sites": [["C", "2i", 0.0284, 0.4179, 0.2454], ["C", "2i", 0.0366, 0.4926, 0.9366], ["C", "2i", 0.0938, 0.5385, 0.1968], ["C", "2i", 0.1191, 0.3501, 0.9048], ["C", "2i", 0.1255, 0.4473, 0.3797], ["C", "2i", 0.1779, 0.6637, 0.9607], ["C", "2i", 0.1861, 0.1105, 0.6482], ["C", "2i", 0.2162, 0.8608, 0.8408], ["C", "2i", 0.2668, 0.5977, 0.4352], ["C", "2i", 0.3137, 0.2381, 0.7862], ["C", "2i", 0.3207, 0.1895, 0.1806], ["C", "2i", 0.3206, 0.1085, 0.272], ["C", "2i", 0.4073, 0.67, 0.5666], ["C", "2i", 0.4083, 0.5905, 0.6605], ["C", "2i", 0.4574, 0.3393, 0.2145], ["C", "2i", 0.4547, 0.1778, 0.3966], ["H", "2i", 0.0562, 0.052, 0.6594], ["H", "2i", 0.0969, 0.3629, 0.4322], ["H", "2i", 0.1273, 0.938, 0.8481], ["H", "2i", 0.1652, 0.1699, 0.5745], ["H", "2i", 0.2146, 0.1373, 0.0841], ["H", "2i", 0.2165, -0.0101, 0.2446], ["H", "2i", 0.2428, 0.0108, 0.6041], ["H", "2i", 0.2523, 0.8368, 0.7436], ["H", "2i", 0.3025, 0.4742, 0.6363], ["H", "2i", 0.338, 0.9274, 0.9273], ["H", "2i", 0.3364, 0.1839, 0.863], ["H", "2i", 0.4431, 0.2982, 0.7763], ["H", "2i", 0.4601, 0.402, 0.1429], ["H", "2i", 0.452, 0.1128, 0.4667], ["O", "2i", 0.0664, 0.2241, 0.9265], ["O", "2i", 0.2457, 0.3776, 0.842], ["O", "2i", 0.3088, 0.7442, 0.0606], ["N", "2i", 0.1295, 0.7032, 0.8489], ["S", "2i", 0.2734, 0.6986, 0.3206]], "relaxed_in": "r²SCAN+rVV10", "starting_structure": "a measured one from the Crystallography Open Database"}, "ground_state": {"method": "r²SCAN+rVV10", "program": "dft", "energy_above_hull_meV_per_atom": 206, "band_gap_eV": 2.43, "magnetic_order": "none"}, "notes_on_the_results": {"notes": ["Spin–orbit coupling doesn't change the gap in r²SCAN on this structure, and so is taken not to change HSE06's.", "The remaining notes are on the crystal's structure and ground state.", "Its volume ends 7% smaller than in the measured structure from which it began. The calculation leaves out thermal and zero-point expansion."]}, "run_times": {"this_property": ["HSE06 single point with band energies (70 atoms, 18 k-points, bands at 7 k-points): 50 s on 32 vCPUs (Intel Xeon).", "r²SCAN single point, 2 runs (70 atoms): 18 s (18 k-points) and 37 s (72 k-points) on 16 vCPUs (Intel Xeon).", "r²SCAN single point with band energies, 3 runs (70 atoms, 18 k-points): from 14 s (bands at 30 k-points) to 54 s (bands at 82 k-points) on 16 vCPUs (Intel Xeon), summing to 1.7 min.", "r²SCAN+SOC single point with band energies (70 atoms, 18 k-points, with a search for the band edges over many further k-points): 32 s on 16 vCPUs (Intel Xeon).", "Together these used 78 vCPU-minutes.", "Of these, the runs added for a study of the band edges with spin–orbit coupling (methods run: r²SCAN, r²SCAN+SOC) used 51 vCPU-minutes.", "A calculation may also rest on runs that weren't added for it."]}}